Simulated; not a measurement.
{"formula": "YPd2In2", "space_group": "P2_1/m", "property": "relaxed structure and formation energy", "method": {"name": "r²SCAN", "program": "dft", "known_error": "On alloys and other crystals with few anions or none in our tests, it missed measured formation enthalpies by 0.05 eV per atom and volumes by 1.5% on average. Its competing phases and elements may have used any of our builds. Put on one zero, their energies agreed within 0.13 meV per atom in nine of ten, but about one magnetic run in fifty ended in another state."}, "notes": ["The hull is built from a list of measured and predicted phases of these elements, in the same method. Most of those were relaxed by a learned potential and then loosely by DFT, which in a few left the potential's cell as it was.", "In our tests the cohesive energies of 22 transition metals missed by 0.4 eV per atom on average, and a compound carries its elements' errors in proportion.", "The states at the Fermi level are averaged over about 0.1 eV.", "A label such as Pd1 counts that element's sites, in the structure's order.", "The formation energy is relative to hcp Y (ferromagnetic in r²SCAN, unlike the real metal; the moments lower that metal by about 40 meV per Y atom), fcc Pd (ferromagnetic in r²SCAN, unlike the real metal; the moments lower that metal by about 10 meV per Pd atom) and tetragonal In.", "Our list of phases has no other structure of this formula, so none was compared."], "values": {"formation_energy_eV_per_atom": -0.749, "energy_above_hull_meV_per_atom": 34, "cohesive_energy_eV_per_atom": 4.17, "band_gap_eV": 0.0, "states_at_fermi_level_per_eV_per_atom": 0.35, "unenhanced_sommerfeld_coefficient_mJ_per_K2_per_mol_of_atoms": 0.83, "density_g_per_cm3": 8.29, "volume_Å3_per_atom": 21.29, "magnetic_order": "none", "dimensions_of_bonding": 3, "is_polar": false, "nearest_neighbours_Å": {"Pd–In": 2.65, "Y–Pd": 2.91}, "neighbours": {"Y": "6 Pd at 2.91 to 3.10 Å and 6 In at 3.24 to 3.58 Å", "Pd1": "5 In (1 at 2.65, 2 at 2.73 and 2 at 2.82 Å) and 3 Y (2 at 3.00 and 1 at 3.10 Å)", "Pd2": "4 In (2 at 2.74 and 2 at 2.89 Å), 3 Y (2 at 2.91 and 1 at 2.97 Å) and 2 Pd at 2.96 Å", "In1": "5 Pd (1 at 2.73, 2 at 2.74 and 2 at 2.89 Å), 1 In at 3.22 Å and 3 Y (1 at 3.24 and 2 at 3.58 Å)", "In2": "4 Pd (1 at 2.65, 1 at 2.73 and 2 at 2.82 Å), 3 In (2 at 2.91 and 1 at 3.22 Å) and 3 Y (2 at 3.35 and 1 at 3.42 Å)"}, "lowest_mixture_of_other_formulas": [{"formula": "YPd3In2", "space_group": "Pnma", "share_of_atoms": 0.6, "formation_energy_eV_per_atom": -0.791, "structure_is_by_analogy": true}, {"formula": "YPdIn2", "space_group": "I4mm", "share_of_atoms": 0.4, "formation_energy_eV_per_atom": -0.771, "structure_is_by_analogy": true}], "energy_above_that_mixture_meV_per_atom": 34}, "structure": {"cell": {"a": 5.274, "b": 4.694, "c": 8.955, "beta": 106.18}, "sites": [["Y", "2e", 0.2072, 0.25, 0.2622], ["Pd", "2e", 0.0992, 0.25, 0.9032], ["Pd", "2e", 0.6777, 0.25, 0.5374], ["In", "2e", 0.2195, 0.25, 0.6255], ["In", "2e", 0.6362, 0.25, 0.9647]], "relaxed_in": "r²SCAN", "before_relaxation": {"source": "a calculated one from the Alexandria database", "space_group": "P2_1/m", "cell": {"a": 5.351, "b": 4.725, "c": 8.98, "beta": 106.29}, "sites": [["Y", "2e", 0.2041, 0.25, 0.2625], ["Pd", "2e", 0.0996, 0.25, 0.9057], ["Pd", "2e", 0.676, 0.25, 0.5385], ["In", "2e", 0.2172, 0.25, 0.6257], ["In", "2e", 0.6348, 0.25, 0.9629]]}}, "notes_on_the_results": {"notes": ["DFT reaches this structure both by itself and after a learned potential has taken the relaxation's first steps. No distortion of lower symmetry was looked for, except any that an order of spins or orbitals brings, so the crystal may be unstable against one.", "No lower state came from starting with parallel spins."]}, "run_times": {"relaxation_and_ground_state": ["The learned potential PET-MAD, first guess at the structure, which DFT may not use (10 atoms): 9 s on 4 vCPUs (Intel Xeon).", "r²SCAN single point, 3 runs (10 atoms): from 12 s (150 k-points, light settings) to 14 s (48 k-points, spin-polarised) on 4 vCPUs (AMD EPYC), summing to 39 s.", "r²SCAN single point, 3 runs (10 atoms): from 7 s (150 k-points, spin-polarised, light settings) to 14 s (480 k-points) on 16 vCPUs (AMD EPYC), summing to 31 s.", "r²SCAN relaxation, 3 runs (10 atoms): from 8 s (196 k-points, 6 steps) to 19 s (480 k-points, 4 steps) on 16 vCPUs (AMD EPYC), summing to 36 s.", "r²SCAN single point with band energies (10 atoms, 240 k-points, bands at 280 k-points): 15 s on 16 vCPUs (AMD EPYC).", "Together these used 25 vCPU-minutes."]}}